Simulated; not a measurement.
{"formula": "AgSbS2", "space_group": "C2/c", "property": "band gap under pressure", "method": {"name": "r²SCAN, from cells of slightly less and more volume with the shape and atoms relaxed, at 0 K", "program": "dft", "known_error": "In our tests of r²SCAN on nine mostly stiff crystals without moments, the gap's dE/d ln V was on average 1.0 eV from the measured one and its dE/dP 7 meV per GPa, though a soft crystal's error per GPa can be many times that."}, "notes": ["The slopes leave out spin–orbit coupling, which can change them.", "The remaining notes are on the crystal's structure and ground state.", "r²SCAN puts Cu's and Ag's filled d levels too high, so such a compound's gap is typically 0.6 to 1.1 eV too narrow, and can close."], "caution": "The crystal's structure or ground state is in some doubt; see the notes after the results.", "structure": {"cell": {"a": 12.797, "b": 4.626, "c": 13.273, "beta": 98.65}, "sites": [["Ag", "4a", 0, 0, 0], ["Ag", "4e", 0, 0.4914, 0.25], ["Sb", "8f", 0.2452, 0.0246, 0.8723], ["S", "8f", 0.1088, 0.3074, 0.4142], ["S", "8f", 0.1439, 0.1524, 0.699]], "relaxed_in": "r²SCAN", "starting_structure": "a calculated one from the Materials Project"}, "values": {"gap_slope_with_pressure_meV_per_GPa": -88.2, "gap_slope_with_log_volume_eV": 2.05, "least_direct_gap_slope_with_log_volume_eV": 2.03, "hydrostatic_bulk_modulus_GPa": 23.2}, "ground_state": {"method": "r²SCAN", "program": "dft", "energy_above_hull_meV_per_atom": 0, "band_gap_eV": 1.6, "band_gap_with_spin_orbit_eV": 1.57, "magnetic_order": "none"}, "notes_on_the_results": {"notes": ["With 2% less and more volume (steps of 0.02 in ln V), and the shape and atoms relaxed, the pressure changes by +0.50 and −0.43 GPa, which is a bulk modulus of 23.2 GPa. Each 1% of volume changes a by 0.08%, b by 0.73% and c by 0.15%, and the angles too.", "The r²SCAN gap changes by −39 meV when squeezed and by +43 meV when stretched, so dE/d ln V is 2.05 eV and dE/dP is −88.2 meV per GPa.", "The least direct gap changes by −41 meV when squeezed and by +40 meV when stretched, so its dE/d ln V is 2.03 eV and its dE/dP is −87.7 meV per GPa.", "The remaining notes are on the crystal's structure and ground state.", "The crystal's relaxation began in space group Cc with 16 atoms in the primitive cell, and ended within 0.03 Å of the higher symmetry of space group C2/c.", "Learned potentials relaxed some other structures of this formula and put them higher, and DFT didn't calculate them, so one may still be lower."]}, "run_times": {"this_property": ["r²SCAN relaxation in a fixed cell, 9 runs (16 atoms, 108 k-points): from 29 s (1 step) to 76 s (6 steps) on 16 vCPUs (AMD EPYC), summing to 6.8 min.", "r²SCAN single point with band energies, 3 runs (16 atoms): from 14 s (24 k-points, bands at 30 k-points) to 20 s (30 k-points, bands at 44 k-points) on 16 vCPUs (AMD EPYC), summing to 52 s.", "Together these used 2.0 vCPU-hours."]}}